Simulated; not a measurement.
{"fragment": "N(CH3)2", "formula": "C2H6N", "face": "Pt(111)", "about": "Part of a network of reactions for the thermal atomic layer deposition of Pt on itself. The slab was cut from the crystal at rev-vdW-DF2's lattice (a = 3.954 Å), and is 6.8 Å thick, with its lowest 50% of atoms held. In rev-vdW-DF2's tests of this slab with Cl, CO and an adatom, a finer k-mesh than the energies' moved an energy of adsorption by up to 0.02 eV (1.5%), a wider cell (where the site was the same) by 0.03 eV (1.7%), and more held layers by 0.04 eV (2.7%), where the percentages are of those energies' mean size.", "method": "Plane-wave PAW DFT. rev-vdW-DF2 made the structures and vibrations, from starts that learned potentials proposed, and r²SCAN+rVV10, optB88-vdW and RPBE are single points on those structures. optB88-vdW is close kin to rev-vdW-DF2, so their agreement shows little, and RPBE has no dispersion, so it binds large fragments too weakly. A star marks what is adsorbed. Each fragment is alone in its cell on a clean face, where a film that grows is crowded and rough. Energies are electronic, with no zero-point energy unless they say so. The slab is Pt76, with its lowest 38 atoms held, in a cell of 1.29 nm² by 25 Å, with a dipole correction. Its k-mesh is 2×2 shifted for structures and 3×3 shifted for energies, which are extrapolated from a Gaussian smearing of 0.2 eV. Each energy had a search for lower electronic states. rev-vdW-DF2's also tested for a magnet, and the other methods have spin only where it found one. Free molecules and solids were relaxed in rev-vdW-DF2 too, in cells and meshes of their own, and each method has one cutoff for them and the slab. Atoms count as bonded within 1.22 times the sum of their covalent radii plus 0.1 Å, and hollows of different stacking aren't told apart. Wavenumbers are with the slab held still, so by the reduced mass the stretch of a bond to one of its atoms is too low, by up to about half where that atom is much the lighter.", "search": "The learned potential PET-MAD relaxed 112 starts, which were made by docking it at random sites. It then tried 64 changes to the lowest. Another learned potential relaxed 144 more starts. DFT relaxed 2 of the proposed structures.", "known_errors": ["Against 9 binding energies of H, O and small molecules on Ru, Rh and Ir, derived from measurements, the mean absolute error was 0.33 eV (29% of the mean size) in rev-vdW-DF2, 0.49 (43%) in r²SCAN+rVV10, 0.33 (29%) in optB88-vdW and 0.29 (25%) in RPBE. In rev-vdW-DF2, all of them were too strong. RPBE's error is mostly that of NH₃ and two alkanes, which it binds too weakly or not at all. In rev-vdW-DF2, 7 differences between them of over 0.2 eV (0.61 on average) were 25% off, and 100% had the right sign. So rev-vdW-DF2 missed our pass mark (0.2 eV and 25%, with differences under 50% off and 85% right in sign). Trends between faces are barely tested. No measured case had a halogen, a precursor or a large ligand, or was on Mo or a compound.", "A random 75 early fragments were searched again, about three times as hard and from another seed. In rev-vdW-DF2 that found a state over 0.1 eV lower (3% of a mean formation energy) in 6 of them, by at most 0.8 eV. The larger ones among them had had about 50 to 65 starts on PET-MAD, where later ones have 112."], "first_starts_that_became_something_else_on_PET-MAD": {"CH3NCH2* + H*": 19}, "formation_energy_eV": {"reaction": "2 CH4(g) + NH3(g) → N(CH3)2* + 2.5 H2(g)", "rev-vdW-DF2": 1.49, "r²SCAN+rVV10": 1.51, "optB88-vdW": 1.47, "RPBE": 2.89, "range": "1.42 eV, 77% of their mean size (0.04 eV without RPBE)", "signs": "agree"}, "in_rev-vdW-DF2": {"bonded": "N to 2 Pt", "bonds_to_the_slab_Å": {"N5–Pt(s)": [2.12, 2.12]}, "own_bonds_Å": {"C1–H2": 1.1, "C1–H3": 1.11, "C1–H4": 1.1, "C1–N5": 1.48, "N5–C6": 1.48, "C6–H7": 1.11, "C6–H8": 1.1, "C6–H9": 1.1}, "bader_charge_e": -0.03, "bader_charges_e": {"C1": 0.29, "H2": 0.03, "H3": 0.04, "H4": 0.03, "N5": -0.83, "C6": 0.3, "H7": 0.04, "H8": 0.04, "H9": 0.04}, "work_function_eV": {"clean": 5.95, "with_it": 5.09}, "d_band_centre_of_the_bonded_atoms_when_clean_eV": -2.18, "largest_move_of_a_slab_atom_Å": 0.18, "wavenumbers_cm-1": "131 131 160 200 250 283 320 429 509 883 968 1045 1093 1103 1156 1358 1369 1386 1393 1397 1417 2787 2820 2937 2942 2986 2988", "poses_and_their_eV_above_it_on_the_structures_mesh": [["N to 2 Pt", 0.0], ["N to 1 Pt", 0.31]], "structure_Å": "C1 0.00 0.00 2.65; H2 -0.84 0.34 3.28; H3 0.38 0.87 2.08; H4 0.82 -0.38 3.29; N5 -0.46 -1.08 1.75; C6 -0.93 -2.17 2.62; H7 -1.31 -3.03 2.02; H8 -1.76 -1.81 3.25; H9 -0.10 -2.53 3.25; Pt(s) -1.71 -0.47 0.15; Pt(s) 0.84 -1.57 0.15"}, "run_times": ["a search for a fragment's poses with the learned potential PET-MAD (85 atoms): 1,131 s on 16 vCPUs (Intel Xeon).", "relaxations with a learned potential, and not DFT (85 atoms): 24 s on one shared H100.", "rev-vdW-DF2 relaxation of a slab, 3 runs (76 to 85 atoms): 85 to 607 s each on 16 vCPUs (Intel Xeon).", "rev-vdW-DF2 single point on a slab, with a search for lower electronic states, 3 runs (76 to 85 atoms): 26 to 482 s each on 16 vCPUs (AMD EPYC).", "r²SCAN+rVV10 single point on a slab, with a search for lower electronic states, 2 runs (76 to 85 atoms): 201 to 527 s each on 16 vCPUs (AMD EPYC, Intel Xeon).", "optB88-vdW single point on a slab, with a search for lower electronic states, 2 runs (76 to 85 atoms): 101 to 106 s each on 16 vCPUs (AMD EPYC).", "RPBE single point on a slab, with a search for lower electronic states, 2 runs (76 to 85 atoms): 88 to 154 s each on 16 vCPUs (Intel Xeon).", "rev-vdW-DF2 force constants of an adsorbate by finite differences in the DFT code, 2 runs (85 atoms): 666 to 1,427 s each on 16 vCPUs (AMD EPYC, Intel Xeon)."]}